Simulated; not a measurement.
{"formula": "Cu2BeGeS4", "space_group": "I-42m", "property": "band gap", "method": {"name": "HSE06, without phonons or spin–orbit coupling, but for the values that name the coupling", "program": "dft", "known_error": "In our tests on 80 compounds of Cu or Ag, HSE06 missed the measured gap by 0.35 eV on average, and was usually too narrow."}, "notes": ["Coordinates of k are in the reciprocal axes of the conventional cell."], "values": {"band_gap_eV": 1.53, "gap_type": "indirect", "valence_top_at": "Γ", "conduction_bottom_at": "zone-boundary point k = (0.5, 0.5, 0)", "least_direct_gap_eV": 1.63, "least_direct_gap_at": "Γ", "band_gap_with_spin_orbit_eV": 1.52}, "structure": {"cell": {"a": 5.072, "c": 10.664}, "sites": [["Cu", "4d", 0, 0.5, 0.25], ["Be", "2a", 0, 0, 0], ["Ge", "2b", 0, 0, 0.5], ["S", "8i", 0.2399, 0.2399, 0.1198]], "relaxed_in": "r²SCAN", "starting_structure": "a calculated one, made by putting other elements into a structure from the Materials Project or the Crystallography Open Database and relaxing it with the learned potential PET-OMat"}, "ground_state": {"method": "r²SCAN", "program": "dft", "energy_above_hull_meV_per_atom": 26, "band_gap_eV": 0.69, "magnetic_order": "none"}, "notes_on_the_results": {"notes": ["The gap with spin–orbit coupling is HSE06's, less the 0.01 eV that the coupling takes from the gap in r²SCAN on this structure."]}, "run_times": {"this_property": ["HSE06 single point with band energies (8 atoms, 147 k-points, bands at 1 k-point): 43 s on 16 vCPUs (AMD EPYC).", "r²SCAN+SOC single point with band energies (8 atoms, 128 k-points, with a search for the band edges): 39 s on 16 vCPUs (AMD EPYC).", "Together these used 22 vCPU-minutes.", "Of these, the runs added for a study of the band edges with spin–orbit coupling used 10 vCPU-minutes."]}}